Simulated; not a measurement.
{"formula": "RhCuGa2", "space_group": "Cmme", "property": "orbital make-up of the electronic states", "method": {"name": "r²SCAN, with Löwdin's projections of the states", "program": "our DFT code", "known_error": "In our tests on 61 crystals, our DFT code and VASP agreed within 0.05 eV on a centre and 1 point on a share nine times in ten, but another choice of orbitals often changes a share by 10 to 60% of itself, and typically moves a centre by 0.1 eV, or by 0.3 for an early metal's d and 0.7 for a metal's p."}, "notes": ["Our DFT code projects the states on free atoms' orbitals, made orthogonal by Löwdin's method, and our own script averages over energy, so counts and shares are approximate.", "A shell's centre is the mean energy of the middle 80% of its filled states, over all its element's atoms, and its marks are the means around their 10% and 90% points. Its count includes its share of the bonds, so a formally empty shell has one too.", "Energies are from the Fermi level, and states are counted down to −12 eV, or −17 for Ga 4s and Ga 4p. A shell may have gaps between its marks, so its centre is a mean and needn't be a level. Weight in a distant band can pull a mark far out, and the centre too.", "Densities of states are of both spins, and are converged to about 5%, except beside narrow peaks and in dips. Those at the Fermi level are averaged over about 0.1 eV, so beside a steep edge they take in its tail.", "The rest of the states lies in shells that aren't named, such as most elements' outer s, or in no orbital, as between the atoms. Most metals' empty p shells aren't projected on, so their neighbours' counts and shares take in part of that weight."], "structure": {"cell": {"a": 5.092, "b": 8.175, "c": 5.157}, "sites": [["Rh", "4g", 0, 0.25, 0.3174], ["Cu", "4a", 0.25, 0, 0], ["Ga", "4b", 0.25, 0, 0.5], ["Ga", "4g", 0, 0.25, 0.8266]], "relaxed_in": "r²SCAN", "starting_structure": "a calculated one, made by putting other elements into a structure from the Materials Project or the Crystallography Open Database and relaxing it with the learned potential PET-OMat"}, "values": {"filled_shells": {"Rh 4d": {"electrons_per_atom": 8.4, "centre_eV": -3.32, "lower_mark_eV": -5.7, "upper_mark_eV": -1.7}, "Cu 3d": {"electrons_per_atom": 9.7, "centre_eV": -3.8, "lower_mark_eV": -5.0, "upper_mark_eV": -2.6}, "Ga 4s": {"electrons_per_atom": 1.1, "centre_eV": -7.69, "lower_mark_eV": -10.9, "upper_mark_eV": -2.6}, "Ga 4p": {"electrons_per_atom": 2.2, "centre_eV": -4.85, "lower_mark_eV": -9.3, "upper_mark_eV": -1.5}}, "states_at_the_fermi_level_per_eV_per_atom": 0.11, "mean_states_per_eV_per_atom_in_ranges_from_the_fermi_level": {"−1.5 to 0 eV": 0.21, "−0.3 to 0 eV": 0.076, "0 to 0.3 eV": 0.12, "0 to 1.5 eV": 0.34}, "shares_at_the_fermi_level_percent": {"Rh 4d": 47, "Ga 4p": 33, "Ga 4s": 10, "Cu 3d": 4, "the rest": 6}, "states_at_the_fermi_level_per_eV_per_atom_of_its_element": {"Rh 4d": 0.2, "Cu 3d": 0.019, "Ga 4s": 0.022, "Ga 4p": 0.071}}, "ground_state": {"method": "r²SCAN", "program": "our DFT code", "energy_above_hull_meV_per_atom": 0, "magnetic_order": "none"}, "notes_on_the_results": {"notes": ["Within 1.5 eV of the Fermi level the density of states, per eV and atom and averaged over about 0.1 eV, is highest (0.48) at +1.00 eV. Within 1.5 eV of the Fermi level it is lowest (0.056) at −0.30 eV."]}, "run_times": {"this_property": ["Our DFT code, r²SCAN single point with density of states (8 atoms, 448 k-points, 2,925-point k-mesh for the density of states): 20 s on 16 vCPUs (AMD EPYC)."]}}